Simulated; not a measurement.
{"formula": "Pb3Bi2S6", "space_group": "Cmcm", "property": "the elastic constants, and the bulk, shear and Young's moduli", "method": {"name": "small strains, starting from the crystal as relaxed in rVV10", "program": "VASP 6.6.1", "run_in": "rVV10", "as_run": ["VASP strained the relaxed crystal, in rVV10."], "by_quantity": ["elastic constant C₁₁, elastic constant C₁₂, elastic constant C₁₃, elastic constant C₃₃, elastic constant C₄₄, elastic constant C₆₆: rVV10; from a calculation that gave no moduli"], "in_general": "The cell is strained slightly along each independent direction, its atoms are relaxed, and the elastic constants are read from the stresses, in the ground state's own method and magnetic order. The moduli are Hill's means for a dense polycrystal at 0 K. They say how a perfect crystal gives at first, and nothing of when it yields or breaks. Our DFT code, VASP or ABINIT gives the forces and stresses, and our own scripts fit the constants to them. Outside our DFT code they also relax the atoms, and they correct VASP's stress for its cutoff.", "caveats": ["The real crystal has Pb and Bi mixed almost equally on two sites. This is an ordered model of it, with Bi on the one that it seems to prefer."]}, "notes": ["VASP strained the relaxed crystal, in rVV10."], "structure": {"cell": {"a": 4.145, "b": 13.68, "c": 20.944}, "sites": [["Pb", "4c", 0, 0.1733, 0.25], ["Bi", "8f", 0, 0.0865, 0.6347], ["Pb", "8f", 0, 0.359, 0.5457], ["S", "4a", 0, 0, 0], ["S", "4c", 0, 0.8215, 0.25], ["S", "8f", 0, 0.2762, 0.1], ["S", "8f", 0, 0.4519, 0.6657]], "relaxed_in": "rVV10", "starting_structure": "a guess, made by exchanging Pb and Bi on two sites of an entry of the Crystallography Open Database"}, "values": {"bulk_modulus_in_GPa": null, "shear_modulus_in_GPa": null, "Young's_modulus_in_GPa": null}, "notes_on_the_results": {"notes": ["Elastic constants in GPa (atoms relaxed under strains of about 1%, x along a and y in the plane of a and b): C₁₁ = 93.2, C₁₂ = 41.9, C₁₃ = 33.2, C₂₂ = 73.7, C₂₃ = 36.3, C₃₃ = 84.9, C₄₄ = −0.1, C₅₅ = 17.7, C₆₆ = 36.1.", "No moduli are given, since the strain ε₄ costs too little to tell whether the crystal is mechanically stable."]}, "run_times": {"this_calculation": ["The learned potential PET-OMat, finite-difference Hessian to precondition DFT's relaxation, 7 runs (22 atoms): 12 to 14 s each on 4 vCPUs (AMD EPYC), summing to 91 s.", "VASP, rVV10 relaxation in a fixed cell for the elastic constants, 7 runs (22 atoms, 80 k-points): from 9.9 min (2 steps) to 35 min (6 steps) on 32 vCPUs, summing to 3.1 h.", "VASP, rVV10 single point for the elastic constants (22 atoms, 80 k-points): 9.4 min on 32 vCPUs (Intel Xeon).", "Together these used 104 vCPU-hours."]}}